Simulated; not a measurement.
{"formula": "Ag2MgSnTe4", "space_group": "I-4", "property": "surface energy and band edges", "of": {"face": "(1 1 0)", "terminations": ["AgSnTe2, with AgMgTe2 at 2.28 Å beneath it as cut", "AgMgTe2, with AgSnTe2 at 2.28 Å beneath it as cut"]}, "method": {"name": "r²SCAN+rVV10 on a slab, with HSE06 for the band edges that are marked so", "program": "dft", "known_error": "We haven't tested such a face's values against measurement."}, "notes": ["The surface stress is rough: in our test on one face of a metal, it went from 0.8 to 1.9 N/m with the mesh and the thickness.", "The cut breaks 3.5 Ag–Te (2.76 to 2.79 Å), 1.7 Mg–Te (2.78 Å) and 1.7 Sn–Te (2.78 Å) bonds per nm², for the two new faces together.", "The slab's two sides differ, so its energy and stress are their means, and any pair of numbers is in the order of the terminations.", "The slab is bare and stoichiometric. A learned potential (PET-OMat) chose its cut and starting positions, from which r²SCAN+rVV10 relaxed it, with its middle held. A reconstruction may have been missed.", "The remaining notes are on the crystal's structure and ground state.", "r²SCAN+rVV10 puts Cu's and Ag's filled d levels too high, so such a compound's gap is typically 0.6 to 1.1 eV too narrow, and can close.", "With spin–orbit coupling a gap in r²SCAN+rVV10 is usually too narrow, so it needn't be nearer the real one than the gap without."], "caution": "Some of these results are doubtful; see the notes after them.", "structure": {"cell": {"a": 6.453, "c": 12.691}, "sites": [["Ag", "2a", 0, 0, 0], ["Ag", "2c", 0, 0.5, 0.25], ["Mg", "2b", 0, 0, 0.5], ["Sn", "2d", 0, 0.5, 0.75], ["Te", "8g", 0.2481, 0.2499, 0.8759]], "relaxed_in": "r²SCAN+rVV10", "starting_structure": "a calculated one from the Alexandria database", "slab": {"atoms": 40, "thickness_A": 22.8, "surface_cell": {"a": 7.82, "b": 7.82, "gamma": 108.6}}}, "values": {"mean_surface_energy_J_per_m2": 0.47, "ionisation_energy_eV": null, "electron_affinity_eV": null, "mean_tensile_surface_stress_averaged_over_directions_N_per_m": 0.5, "outer_atoms_move_out_from_slab_middle_A": [{"Te": {"least": 0.11, "greatest": 0.43}, "Ag": -0.68, "Sn": -1.02}, {"Te": {"least": -0.1, "greatest": 0.48}, "Ag": -0.83, "Mg": -0.66}]}, "ground_state": {"method": "r²SCAN+rVV10", "program": "dft", "energy_above_hull_meV_per_atom": 35, "magnetic_order": "none"}, "notes_on_the_results": {"notes": ["Once relaxed, the slab seems to have an electric field inside, which tilts its levels from one face to the other. So its levels are unreliable, and aren't given as values.", "Relaxing forms new Ag–Sn bonds of 2.97 Å.", "It moves Sn atoms by up to 1.3 Å, so the values are of a face that has rearranged, and may no longer end as it was cut.", "The slab has no gap, because its faces have states of their own or charge passes between them. Moments or a larger reconstruction could open a gap and lower the energy.", "The values leave out spin–orbit coupling, which takes the crystal's gap from 0.65 to 0.48 eV, and can move both band edges."]}, "run_times": {"this_property": ["The learned potential PET-OMat, first guess at the structure, which DFT may not use (8 atoms): 8 s on 4 vCPUs (AMD EPYC).", "The learned potential PET-OMat, screening and relaxations of candidate slabs, 5 runs (at most 128 atoms): from 32 s (1 face) to 4.8 min (14 faces) on 16 vCPUs, summing to 8.6 min.", "r²SCAN+rVV10 single point, 36 runs: from 21 s (24 atoms, 9 k-points, cell with vacuum) to 6.3 min (80 atoms, 25 k-points, cell with vacuum) on 16 vCPUs (AMD EPYC), summing to 61 min.", "r²SCAN+rVV10 single point, 4 runs (8 atoms): from 28 s (128 k-points) to 36 s (120 k-points) on 4 vCPUs (AMD EPYC), summing to 2.1 min.", "r²SCAN+rVV10 relaxation in a fixed cell, 5 runs (cell with vacuum): from 46 s (24 atoms, 8 k-points, 6 steps) to 3.0 min (40 atoms, 25 k-points, 6 steps) on 16 vCPUs (AMD EPYC), summing to 7.5 min.", "HSE06 single point with band energies (8 atoms, 75 k-points, bands at 2 k-points): 39 s on 16 vCPUs (AMD EPYC).", "HSE06 single point, 3 runs: from 71 s (8 atoms, 75 k-points) to 15 min (24 atoms, 9 k-points, cell with vacuum) on 16 vCPUs (AMD EPYC), summing to 31 min.", "r²SCAN+rVV10 single point with band energies (8 atoms, 75 k-points, bands at 1 k-point): 15 s on 4 vCPUs (AMD EPYC).", "r²SCAN+rVV10 single point with band energies (40 atoms, 15 k-points, bands at 17 k-points, cell with vacuum): 1.9 min on 16 vCPUs (AMD EPYC).", "Together these used 30 vCPU-hours.", "These runs were for 9 cuts of its faces together."]}}